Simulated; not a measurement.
{"formula": "LaCo2Ga9", "space_group": "P6/mmm", "property": "electron–phonon coupling and superconductivity", "method": {"name": "An attempt at harmonic phonons and their coupling to the electrons by linear response in r²SCAN, without spin–orbit coupling", "program": "dft", "known_error": "In our tests, several metals that have been made had an imaginary phonon in PBEsol, and of the 48 that didn't, three had one in r²SCAN."}, "notes": ["The remaining notes are on the crystal's structure and ground state.", "r²SCAN puts the magnetic metals Cr, Fe and Co too low in energy beside many of their compounds, so one that has been made can seem unstable, most of all where that element is among its competing phases."], "values": {"electron_phonon_coupling_lambda": null, "superconducting_temperature_K": null}, "structure": {"cell": {"a": 7.781, "c": 3.858}, "sites": [["La", "1a", 0, 0, 0], ["Co", "2c", "1/3", "2/3", 0], ["Ga", "3f", 0.5, 0, 0], ["Ga", "6m", 0.2083, 0.4166, 0.5]], "relaxed_in": "r²SCAN", "starting_structure": "a calculated one from the Alexandria database"}, "ground_state": {"method": "r²SCAN", "program": "dft", "energy_above_hull_meV_per_atom": 41, "magnetic_order": "none"}, "notes_on_the_results": {"notes": ["No value is given. In r²SCAN it has an imaginary harmonic phonon, of 2.2i meV at Γ, but the energy's curvature along that mode is only −0.081 eV/Å². That is small enough to be an error of the meshes or the functional. In that phonon, Ga has 100% of the atoms' mean square displacement. That displacement is 100% in the plane of a and b. Of the mean square motion between Ga and its nearest neighbours (Co and Ga), 19% is along the bonds and the rest across them. There were 2 runs, in which the phonons' mesh, the k-points and the Fermi surface's mesh stood for supercells of the following widths. At 12, 35 and 93 Å, a calculated phonon was imaginary, at 2.1i meV. At 12, 46 and 93 Å, a calculated phonon was imaginary, at 2.2i meV."]}, "run_times": {"this_property": ["r²SCAN single point, 2 runs (12 atoms): 11 s (54 k-points) and 30 s (637 k-points) on 4 vCPUs (Intel Xeon).", "r²SCAN relaxation (12 atoms, 250 k-points, 2 steps): 11 s on 16 vCPUs (Intel Xeon).", "r²SCAN DFPT electron–phonon coupling with its ground state, Boltzmann resistivity and Eliashberg equations, completed despite an imaginary phonon, 2 runs (12 atoms, 12-point q-mesh, 6,144-point fine k- and q-mesh): 18 min (324 k-points) and 33 min (768 k-points) on 60 vCPUs (Intel Xeon).", "Together these used 51 vCPU-hours."]}}